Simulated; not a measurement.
{"formula": "AgAsO3", "space_group": "C2/m", "property": "electronic permittivity and Born charges", "method": {"name": "HSE06 perturbation theory, with the ions held, on the structure from r²SCAN", "program": "dft", "known_error": "In our tests of HSE06 on 19 crystals without moments, the electronic permittivity was typically 2% from the measured one, and at worst 35% too low."}, "notes": ["The indices and the reflectance, at normal incidence, hold well below the gap and above the vibrations, and the polarisability is by Clausius and Mossotti's relation. A single permittivity is a mean over directions, and the single index and the reflectance follow from the mean electronic permittivity. The principal indices are listed lowest first, and the birefringence is their spread.", "Tensors have x along a and y in the plane of a and b, and a Born tensor is that of the atom at its site's listed position, with a row for each direction of the field. An element's sites are numbered in the structure's order.", "The structure's stability wasn't tested in HSE06.", "The remaining notes are on the crystal's structure and ground state.", "r²SCAN puts Cu's and Ag's filled d levels too high, so such a compound's gap is typically 0.8 to 1.5 eV too narrow, and can close."], "caution": "Some of these results are doubtful; see the notes after them.", "values": {"electronic_permittivity": 3.93, "refractive_index": 1.98, "principal_refractive_indices": [1.955, 1.963, 2.031], "birefringence": 0.077, "reflectance_below_the_gap": 0.109, "electronic_polarisability_Å3_per_formula_unit": 7.19, "electronic_permittivity_tensor": [[4.12, 0, 0.03], [0, 3.82, 0], [0.03, 0, 3.86]], "born_charges_e": [{"site": "Ag", "mean": 1.4, "tensor": [[1.14, 0, 0.03], [0, 1.21, 0], [-0.07, 0, 1.85]]}, {"site": "As", "mean": 4.42, "tensor": [[5.03, 0, -0.03], [0, 4.94, 0], [0.12, 0, 3.28]]}, {"site": "O1", "mean": -2.01, "tensor": [[-1.57, 0, -0.28], [0, -2.43, 0], [-0.42, 0, -2.03]]}, {"site": "O2", "mean": -1.9, "tensor": [[-2.3, 0.43, 0.14], [0.39, -1.86, 0.4], [0.19, 0.35, -1.55]]}]}, "structure": {"cell": {"a": 4.998, "b": 8.443, "c": 6.243, "beta": 112.3}, "sites": [["Ag", "4i", 0.2101, 0, 0.4165], ["As", "4g", 0, 0.3299, 0], ["O", "4i", 0.3041, 0, 0.8196], ["O", "8j", 0.2218, 0.3085, 0.8219]], "relaxed_in": "r²SCAN", "starting_structure": "a calculated one from the Open Quantum Materials Database"}, "ground_state": {"method": "r²SCAN", "program": "dft", "energy_above_hull_meV_per_atom": 7, "magnetic_order": "none"}, "notes_on_the_results": {"notes": ["Where the gap without exact exchange is narrow or closed, as it is here, HSE06's electronic permittivity can be far off.", "The remaining notes are on the crystal's structure and ground state.", "The crystal lies 7 meV per atom above another structure of this formula, one from the Materials Project in space group R-3."]}, "run_times": {"this_property": ["HSE06 single point (10 atoms, 63 k-points): 9 s on 16 vCPUs (AMD EPYC).", "HSE06 DFPT permittivity and Born charges with their ground state (10 atoms, 63 k-points): 7.2 min on 16 vCPUs (AMD EPYC).", "Together these used 2.0 vCPU-hours."]}}